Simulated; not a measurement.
{"material": "amorphous SiO₂/largely crystalline HfO₂ with an oxide layer of 50% Dy and 50% Pr", "family": "dipole layers between amorphous silica and largely crystalline hafnia", "design": {"dopant": "Pr", "codopant": "Dy", "share": 50}, "added_cations_1e14_per_cm2": {"Dy": 3.63, "Pr": 3.63}, "method": "Learned potentials made this structure. NEP89 quenched the two films, and PET-MAD relaxed them, and then, with every mass set to 25 u, melted the middle of the stack at 5000 K, held it at 3200 K for 4.5 ps, cooled it to 1400 K in 9 ps and then to 100 K, and relaxed it. r²SCAN in our DFT code at 500 eV (PAW, Γ point, dipole correction) then relaxed it for up to 12 steps, towards 0.12 eV/Å. Atoms tagged 0 stayed where the potentials put them, and those tagged 2 moved as one body. The undoped stacks' and crystalline oxides' values were calculated beforehand in our DFT code, with the same PAW files. A threshold shift is the vacuum step of a blank, which is the same stack with a layer of HfO₂, less this stack's. The learned potential is poor for open 4f shells, so it melted Y in place of Dy, and only the DFT relaxation tells the two apart. There Dy is trivalent, with its 4f electrons held in the core, so their levels are left out of the gap. The learned potential is poor for open 4f shells, so it melted La in place of Pr, and only the DFT relaxation tells the two apart. There Pr is trivalent, with its 4f electrons held in the core, so their levels are left out of the gap.", "check_against_measurements": "This method missed its check: for six elements, differences between mean shifts were 0.32 V off, where 0.25 was allowed and predicting no change gives 0.44. That supports a large change's direction, and not its size. The other quantities are unchecked. Measured with Dy alone, in other stacks: about −0.25 V from a 1 nm cap, of which an unknown share reached the interface (Van Elshocht et al., Journal of Vacuum Science and Technology B 27, 209, 2009). No measured shift was compared for Pr.", "limits": "There is no silicon channel, gate metal or fixed charge, and the layer was put at the interface by hand. The potentials have no explicit long-range electrostatics. PET-MAD's energies favour large dipoles more than r²SCAN's do, so it probably exaggerates differences between layers. The slab's free faces can set its gap. The melt's height is fixed by an assumed volume for each oxide, which the added thickness mostly repeats.", "note": "This is one small glass. Its step scatters from glass to glass by 0.6 to 1.2 V, depending on the layer, so only the mean of many is a prediction. A state's shares are as our DFT code divides it among the atoms, and another division would give other shares.", "caution": "Some of these results are doubtful; see the notes after them.", "zero_of_the_shifts": "The blank only adds HfO₂ to HfO₂, which should shift nothing, yet its vacuum step lies 0.26 ± 0.05 V from that of the stack with no layer, for an unknown cause. So the zero of these shifts is unsure by about that much, and those from the blank were mostly more negative than the measured ones.", "threshold_shift_of_all_cells_V": {"mean": -0.549, "standard_error": 0.068, "cells": 128, "mean_from_the_stack_with_no_layer": -0.284}, "r2SCAN": {"vacuum_step_hafnia_less_silica_eV": 0.462, "slab_gap_eV": 3.553, "highest_filled_state_shares": {"O": 0.96, "Si": 0.0, "Hf": 0.04, "Dy": 0.0, "Pr": 0.0}, "lowest_empty_state_shares": {"O": 0.67, "Si": 0.28, "Hf": 0.01, "Dy": 0.02, "Pr": 0.02}, "threshold_shift_V": -2.089, "largest_force_left_eV_per_angstrom": 0.118, "dopants": {"Dy": {"effective_coordination_number": 5.63, "oxygen_bond_angstrom": 2.279, "share_of_its_oxygens_on_Si": 0.35, "share_of_its_oxygens_on_Hf": 0.8}, "Pr": {"effective_coordination_number": 6.29, "oxygen_bond_angstrom": 2.455, "share_of_its_oxygens_on_Si": 0.38, "share_of_its_oxygens_on_Hf": 0.81}}, "Si_O_Si_bridges": 42, "oxygens_on_one_Si": 12, "O_O_bonds": 0}, "structure_from_the_learned_potentials": {"cell_angstrom": [10.5, 10.5, 29.0], "elements": "O O O Si O Si Si Si O O O O O O Si O Si Si O O O O O O Si O Si O O Si Si Si O Si O O O Si Si O O O O O O O O Si O O O Si O Si O O O O O O Si O Si O Si O Si O Si O Si O O O O O O O Hf O O O O O O Hf Hf Hf O Hf O Hf O O Hf O O O O O O O O O O Hf O O Hf O O O O Hf O Hf Hf O O O O Hf O Hf O O Hf O O O Hf Hf O O Hf Hf Hf Hf O Hf Hf O O Hf O O O O O O O Dy Pr O O Pr Pr Dy Pr O Dy Dy O O", "tags": "10100011111111100111100011000101010111110011101110101110000000100111000011211211212212221111122212121121122211221111222221211221111121222221222111111111111111111111", "positions_angstrom": [[4.719, 6.107, 13.942], [4.009, 0.845, 5.724], [7.082, 4.907, 15.385], [4.506, 9.771, 5.838], [3.148, 3.468, 6.191], [2.521, 4.906, 6.787], [3.276, 4.867, 9.731], [9.118, 2.975, 9.316], [3.664, 0.56, 10.322], [8.906, 8.586, 9.901], [1.402, 0.631, 14.477], [1.481, 9.431, 18.462], [1.735, 5.261, 10.098], [8.802, 7.779, 12.455], [4.785, 8.924, 16.039], [4.399, 2.02, 8.084], [7.486, 9.611, 6.03], [4.36, 1.946, 9.701], [3.016, 3.84, 15.175], [4.403, 8.321, 11.109], [0.239, 0.183, 12.059], [7.993, 0.663, 5.888], [10.472, 0.589, 6.273], [8.596, 8.468, 5.616], [4.085, 9.951, 11.48], [6.866, 6.986, 11.01], [9.773, 7.464, 6.171], [3.448, 8.718, 5.127], [9.188, 4.302, 8.301], [7.034, 3.364, 14.83], [3.411, 1.947, 6.786], [8.537, 7.374, 10.931], [0.634, 7.739, 5.282], [9.666, 1.275, 11.532], [2.069, 1.305, 7.444], [1.163, 6.495, 12.225], [9.631, 6.206, 10.495], [6.551, 0.497, 10.85], [0.761, 6.431, 10.67], [8.316, 3.629, 10.671], [2.666, 6.396, 6.079], [0.243, 10.16, 8.669], [8.124, 0.659, 11.236], [3.604, 3.326, 10.164], [9.533, 2.431, 12.683], [9.349, 5.873, 6.099], [6.157, 9.847, 9.742], [1.284, 10.122, 13.224], [2.826, 9.822, 12.52], [8.902, 1.745, 8.167], [5.903, 1.884, 10.262], [9.834, 4.478, 6.812], [4.398, 5.817, 10.484], [8.603, 3.746, 12.333], [10.201, 2.081, 10.205], [1.863, 9.152, 6.967], [10.144, 7.732, 7.748], [6.03, 9.548, 5.257], [9.42, 3.087, 6.007], [0.948, 4.583, 6.961], [9.185, 1.55, 6.567], [3.348, 5.159, 8.145], [5.333, 7.139, 10.353], [7.209, 9.273, 7.593], [2.166, 7.961, 5.853], [7.23, 3.417, 13.205], [10.324, 8.636, 9.067], [9.127, 5.144, 12.973], [1.078, 0.036, 7.329], [4.611, 9.432, 7.436], [5.838, 8.989, 8.391], [5.655, 7.423, 8.779], [8.305, 8.234, 19.719], [0.47, 5.742, 17.78], [1.61, 4.254, 23.82], [8.006, 2.556, 15.851], [4.399, 3.756, 17.799], [4.049, 0.745, 23.87], [10.136, 9.522, 19.444], [8.074, 4.584, 19.33], [1.646, 2.508, 21.864], [6.119, 7.998, 15.721], [1.609, 0.754, 23.817], [6.862, 7.749, 23.821], [5.449, 0.572, 20.254], [5.487, 4.248, 22.347], [0.239, 4.251, 22.345], [8.155, 5.997, 23.445], [2.423, 4.354, 19.491], [1.333, 2.552, 19.396], [3.439, 8.433, 15.198], [4.083, 5.472, 19.007], [5.694, 7.872, 20.191], [4.052, 4.247, 23.871], [5.487, 0.746, 22.348], [9.3, 0.75, 23.873], [8.094, 10.471, 15.694], [1.648, 9.499, 21.863], [0.435, 0.822, 20.199], [9.303, 4.249, 23.87], [3.143, 5.881, 17.016], [2.732, 7.014, 19.307], [9.618, 2.502, 22.055], [9.731, 2.524, 18.284], [5.251, 4.243, 20.226], [8.153, 9.497, 23.446], [9.623, 9.502, 22.057], [4.37, 2.497, 22.057], [8.108, 8.588, 16.64], [1.649, 2.613, 17.296], [6.897, 6.0, 21.862], [9.621, 6.0, 22.051], [4.738, 1.185, 17.576], [8.45, 2.562, 19.759], [8.858, 7.386, 15.098], [1.043, 5.907, 19.724], [8.152, 2.499, 23.448], [4.372, 9.496, 22.055], [6.898, 9.494, 21.864], [6.862, 4.251, 23.818], [1.611, 7.748, 23.814], [6.908, 9.659, 19.782], [1.648, 5.996, 21.858], [10.229, 6.846, 13.766], [0.272, 7.728, 20.246], [4.372, 5.997, 22.055], [0.236, 0.753, 22.347], [8.194, 6.773, 17.657], [5.764, 6.049, 18.101], [0.087, 4.086, 20.266], [1.557, 4.54, 16.33], [4.89, 2.394, 19.214], [9.303, 7.747, 23.867], [8.456, 0.447, 19.898], [0.239, 7.748, 22.342], [5.49, 7.746, 22.348], [2.903, 5.996, 23.443], [2.902, 2.498, 23.446], [4.052, 7.746, 23.871], [7.205, 6.446, 19.438], [2.903, 9.496, 23.445], [6.895, 2.497, 21.865], [6.859, 0.748, 23.818], [6.57, 1.015, 16.653], [5.176, 10.41, 15.487], [6.757, 9.742, 17.77], [9.672, 9.487, 17.501], [6.93, 2.174, 18.486], [0.993, 7.889, 9.951], [5.623, 2.696, 15.281], [1.298, 6.343, 15.007], [4.824, 4.954, 15.995], [3.335, 9.652, 19.688], [10.299, 3.896, 15.728], [3.063, 1.578, 19.598], [6.865, 6.788, 13.812], [10.054, 1.395, 16.111], [2.114, 7.807, 17.064], [3.38, 1.656, 15.784], [4.094, 8.82, 17.515], [8.857, 4.741, 17.174], [2.906, 7.154, 13.576], [5.53, 0.001, 12.069], [0.824, 8.645, 13.696]]}, "structure_after_r2SCAN": {"cell_angstrom": [10.5, 10.5, 29.0], "elements": "O O O Si O Si Si Si O O O O O O Si O Si Si O O O O O O Si O Si O O Si Si Si O Si O O O Si Si O O O O O O O O Si O O O Si O Si O O O O O O Si O Si O Si O Si O Si O Si O O O O O O O Hf O O O O O O Hf Hf Hf O Hf O Hf O O Hf O O O O O O O O O O Hf O O Hf O O O O Hf O Hf Hf O O O O Hf O Hf O O Hf O O O Hf Hf O O Hf Hf Hf Hf O Hf Hf O O Hf O O O O O O O Dy Pr O O Pr Pr Dy Pr O Dy Dy O O", "tags": "10100011111111100111100011000101010111110011101110101110000000100111000011211211212212221111122212121121122211221111222221211221111121222221222111111111111111111111", "positions_angstrom": [[4.623, 6.049, 13.693], [4.009, 0.845, 5.724], [6.915, 4.89, 15.158], [4.506, 9.771, 5.838], [3.148, 3.468, 6.191], [2.521, 4.906, 6.787], [3.196, 4.862, 9.721], [9.094, 2.976, 9.3], [3.613, 0.573, 10.276], [8.832, 8.594, 9.838], [1.254, 0.571, 14.392], [1.225, 9.392, 18.183], [1.631, 5.236, 9.978], [8.711, 7.788, 12.358], [4.581, 8.934, 15.762], [4.399, 2.02, 8.084], [7.486, 9.611, 6.03], [4.316, 1.959, 9.701], [2.797, 3.888, 14.887], [4.34, 8.347, 11.047], [0.166, 0.179, 11.969], [7.993, 0.663, 5.888], [10.472, 0.589, 6.273], [8.596, 8.468, 5.616], [4.013, 9.966, 11.445], [6.778, 6.962, 10.98], [9.773, 7.464, 6.171], [3.448, 8.718, 5.127], [9.188, 4.302, 8.301], [6.838, 3.344, 14.622], [3.411, 1.947, 6.786], [8.448, 7.368, 10.853], [0.634, 7.739, 5.282], [9.611, 1.292, 11.491], [2.069, 1.305, 7.444], [1.005, 6.347, 12.136], [9.512, 6.192, 10.369], [6.497, 0.515, 10.839], [0.638, 6.377, 10.587], [8.223, 3.596, 10.581], [2.666, 6.396, 6.079], [0.243, 10.16, 8.669], [8.074, 0.677, 11.181], [3.531, 3.327, 10.145], [9.437, 2.45, 12.63], [9.349, 5.873, 6.099], [6.132, 9.869, 9.716], [1.189, 10.072, 13.127], [2.728, 9.856, 12.427], [8.902, 1.745, 8.167], [5.85, 1.903, 10.262], [9.834, 4.478, 6.812], [4.283, 5.846, 10.469], [8.462, 3.726, 12.242], [10.189, 2.122, 10.191], [1.863, 9.152, 6.967], [10.144, 7.732, 7.748], [6.03, 9.548, 5.257], [9.42, 3.087, 6.007], [0.948, 4.583, 6.961], [9.185, 1.55, 6.567], [3.348, 5.159, 8.145], [5.25, 7.142, 10.335], [7.209, 9.273, 7.593], [2.166, 7.961, 5.853], [7.058, 3.343, 13.004], [10.281, 8.647, 9.071], [8.899, 5.158, 12.841], [1.078, 0.036, 7.329], [4.611, 9.432, 7.436], [5.838, 8.989, 8.391], [5.655, 7.423, 8.779], [8.055, 8.247, 19.381], [0.222, 5.757, 17.484], [1.33, 4.248, 23.501], [7.807, 2.549, 15.632], [4.104, 3.698, 17.487], [3.769, 0.739, 23.551], [9.914, 9.526, 19.162], [7.814, 4.594, 19.04], [1.365, 2.501, 21.544], [5.945, 8.045, 15.442], [1.329, 0.748, 23.497], [6.582, 7.742, 23.502], [5.177, 0.544, 19.938], [5.207, 4.242, 22.028], [-0.042, 4.244, 22.025], [7.875, 5.991, 23.125], [2.143, 4.339, 19.117], [1.089, 2.525, 19.117], [3.267, 8.383, 14.927], [3.822, 5.453, 18.704], [5.41, 7.877, 19.859], [3.772, 4.241, 23.552], [5.206, 0.74, 22.028], [9.019, 0.744, 23.553], [7.84, 10.467, 15.386], [1.367, 9.492, 21.543], [0.153, 0.839, 19.891], [9.022, 4.243, 23.551], [2.945, 5.868, 16.754], [2.48, 7.008, 19.01], [9.338, 2.495, 21.735], [9.484, 2.544, 17.983], [4.977, 4.229, 19.911], [7.873, 9.49, 23.127], [9.343, 9.496, 21.738], [4.09, 2.49, 21.738], [7.898, 8.638, 16.413], [1.402, 2.526, 16.982], [6.617, 5.993, 21.542], [9.341, 5.993, 21.732], [4.504, 1.141, 17.32], [8.201, 2.564, 19.47], [8.731, 7.386, 14.956], [0.783, 5.91, 19.429], [7.872, 2.492, 23.128], [4.091, 9.49, 21.735], [6.618, 9.487, 21.544], [6.581, 4.245, 23.498], [1.331, 7.741, 23.495], [6.672, 9.671, 19.487], [1.368, 5.989, 21.539], [10.101, 6.809, 13.68], [-0.01, 7.703, 19.93], [4.092, 5.99, 21.735], [-0.044, 0.746, 22.028], [7.933, 6.774, 17.375], [5.508, 5.99, 17.767], [-0.173, 4.087, 19.954], [1.376, 4.495, 16.131], [4.629, 2.363, 18.928], [9.023, 7.741, 23.548], [8.189, 0.466, 19.622], [-0.042, 7.742, 22.023], [5.21, 7.74, 22.028], [2.622, 5.99, 23.124], [2.621, 2.492, 23.126], [3.771, 7.74, 23.552], [6.931, 6.443, 19.116], [2.623, 9.489, 23.126], [6.615, 2.491, 21.545], [6.578, 0.741, 23.498], [6.334, 1.01, 16.381], [4.914, 10.428, 15.199], [6.503, 9.757, 17.477], [9.419, 9.635, 17.229], [6.676, 2.185, 18.203], [0.922, 7.871, 9.954], [5.405, 2.711, 15.036], [1.171, 6.358, 14.866], [4.639, 4.943, 15.743], [3.149, 9.596, 19.386], [10.119, 3.95, 15.425], [2.796, 1.533, 19.296], [6.782, 6.758, 13.665], [9.841, 1.406, 15.875], [1.915, 7.786, 16.792], [3.177, 1.698, 15.552], [3.888, 8.806, 17.236], [8.663, 4.75, 16.916], [2.775, 7.007, 13.415], [5.463, 0.002, 12.03], [0.717, 8.586, 13.515]]}, "notes_on_the_results": {"known_limit": "Where our DFT code holds a lanthanide's 4f shell in the core, it uses pslibrary's PAW files with an added f projector. That projector was set by agreement with VASP, so a repeat in VASP isn't wholly independent. "}, "run_times": ["melt and quench of 2 cells with the learned potential PET-MAD, 64 runs (164 atoms): 3,172 to 6,674 s each on 4 vCPUs (AMD EPYC, Intel Xeon).", "r²SCAN relaxation in our DFT code, 128 runs (164 atoms): 151 to 1,107 s each on 16 vCPUs (AMD EPYC, Intel Xeon).", "HSE06 single point in our DFT code, 4 runs (164 atoms): 592 to 872 s each on 16 vCPUs (AMD EPYC, Intel Xeon)."]}